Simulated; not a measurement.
{"formula": "MgHfIrPt", "space_group": "F-43m", "property": "optical response and colour of a metal", "method": {"name": "r²SCAN", "program": "dft", "known_error": "In our tests on 21 metals, its reflectance near 633 nm missed the measured one by 4 percentage points in the median, but by 19 to 28 in copper, TiN and AuAl₂, and in an earlier test by 38 in VN."}, "notes": ["The spectrum is that of independent particles, without local fields or spin–orbit coupling. The free electrons' damping isn't calculated, but taken as 0.1 eV. The transitions between bands are smeared by 0.1 eV, and their lifetimes, which would smooth peaks and dips, are left out.", "A reflectance is a flat surface's at normal incidence, and the colour is that of its mirror reflection in daylight. They and ε are means over polarisations. The film is free-standing and has that mean ε, and the sunlight is AM1.5G. The sphere is far smaller than the wavelength, and a value for a range is a mean over photon energy. The dip is the lowest clear local minimum from 390 to 750 nm, and its place is only rough.", "The lowest plasmon is taken as the first energy at which ε₁ rises through zero with an ε₂ under 2, or under 5 if that zero is sharp. The strongest peak of energy loss can lie far higher. Over 8 eV ε₁ often grazes zero, so the plasmon can be many eV wide, and another zero could have counted. Its energy hasn't been tested against measurement."], "values": {"unscreened_plasma_energy_of_free_electrons_eV": 6.1, "lowest_plasmon_eV": 15.18, "interband_onset_eV": null, "reflectance_percent": {"450 nm": 34, "550 nm": 38, "633 nm": 61, "650 nm": 63}, "permittivity_at_633_nm": {"ε1": -6.2, "ε2": 7.5}, "dip_in_reflectance": {"wavelength_nm": 480, "reflectance_percent": 31}, "interband_ε2": {"0.5 eV": 106, "0.75 eV": 60, "1 eV": 24, "1.25 eV": 13, "1.5 eV": 11, "2 eV": 6.7, "3 eV": 9.1, "5 eV": 11}, "plasmonic_quality_−ε1/ε2_at_633_nm": 0.84, "colour_CIELAB": {"L*": 71, "a*": 15, "b*": 11, "C*": 18}, "sunlight_absorbed_by_an_opaque_piece_percent": 36, "daylight_through_a_10_nm_film_percent": 51, "absorption_of_a_small_sphere_in_water_um2_per_um3": {"400 to 700 nm": 24, "700 to 1350 nm": 4.7}, "mean_interband_ε2_from_800_to_2500_nm": 39}, "structure": {"cell": {"a": 6.417}, "sites": [["Mg", "4a", 0, 0, 0], ["Hf", "4b", 0.5, 0.5, 0.5], ["Ir", "4c", 0.25, 0.25, 0.25], ["Pt", "4d", 0.75, 0.75, 0.75]], "relaxed_in": "r²SCAN", "starting_structure": "a calculated one from the Alexandria database"}, "ground_state": {"method": "r²SCAN", "program": "dft", "energy_above_hull_meV_per_atom": 47, "magnetic_order": "none"}, "notes_on_the_results": {"notes": ["The mean ε₁ first rises through zero at 2.30 eV, but with an ε₂ of 6.8 that is too damped to count as a plasmon. The lowest zero that is sharp, or has little loss, is the plasmon at 15.18 eV.", "Up to 8 eV, the mean ε₂ of the transitions between bands has local peaks of 108 at 0.5 eV and 13 at 5.3 eV. It is already over 1 at 0.3 eV, the lowest energy that is looked at, so no onset is given. A clear window, in which it stays under 1 just above the plasmon, is looked for only where the plasmon lies under 5 eV.", "Between 0.5 and 5 eV, a small sphere of it in water absorbs with its most prominent peak at 2.15 eV, where its cross-section for each volume is 35 μm² per μm³ and ε is −2.6 + 6.4i. The sphere's plasmon needs ε₁ near −3.5 and a small ε₂."]}, "run_times": {"this_property": ["r²SCAN single point with independent-particle optics (4 atoms, 1,024 k-points, 73 bands, k·p interpolation between the k-points): 33 s on 4 vCPUs (Intel Xeon)."]}}